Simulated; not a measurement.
{"material": "amorphous SiO₂/largely crystalline HfO₂ with an oxide layer of 75% Sr and 25% Ge", "family": "dipole layers between amorphous silica and largely crystalline hafnia", "design": {"dopant": "Ge", "codopant": "Sr", "share": 75}, "added_cations_1e14_per_cm2": {"Ge": 1.81, "Sr": 5.44}, "method": "Learned potentials made this structure. NEP89 quenched the two films, and PET-MAD relaxed them, and then, with every mass set to 25 u, melted the middle of the stack at 5000 K, held it at 3200 K for 4.5 ps, cooled it to 1400 K in 9 ps and then to 100 K, and relaxed it. r²SCAN at 500 eV (PAW, Γ point, dipole correction) then relaxed it for up to 12 steps, towards 0.12 eV/Å. Atoms tagged 0 stayed where the potentials put them, and those tagged 2 moved as one body. The undoped stacks' and crystalline oxides' values were calculated beforehand in the DFT code, with the same PAW files. A threshold shift is the vacuum step of a blank, which is the same stack with a layer of HfO₂, less this stack's.", "check_against_measurements": "This method missed its check: for six elements, differences between mean shifts were 0.32 V off, where 0.25 was allowed and predicting no change gives 0.44. That supports a large change's direction, and not its size. The other quantities are unchecked. No measured shift was compared for Ge. Measured with Sr alone, in other stacks: the most negative of five caps of unknown dose (Kirsch et al., Applied Physics Letters, 2008), whose shifts were 0.25 to 0.6 V in size (Sivasubramani et al., VLSI Symposium 2007).", "limits": "There is no silicon channel, gate metal or fixed charge, and the layer was put at the interface by hand. The potentials have no explicit long-range electrostatics. PET-MAD's energies favour large dipoles more than r²SCAN's do, so it probably exaggerates differences between layers. The slab's free faces can set its gap. The melt's height is fixed by an assumed volume for each oxide, which the added thickness mostly repeats.", "note": "This is one small glass. Its step scatters from glass to glass by 0.6 to 1.2 V, depending on the layer, so only the mean of many is a prediction. A state's shares are as the DFT code divides it among the atoms, and another division would give other shares.", "zero_of_the_shifts": "The blank only adds HfO₂ to HfO₂, which should shift nothing, yet its vacuum step lies 0.26 ± 0.05 V from that of the stack with no layer, for an unknown cause. So the zero of these shifts is unsure by about that much, and those from the blank were mostly more negative than the measured ones.", "threshold_shift_of_all_cells_V": {"mean": -0.923, "standard_error": 0.083, "cells": 128, "mean_from_the_stack_with_no_layer": -0.659}, "r2SCAN": {"vacuum_step_hafnia_less_silica_eV": -0.041, "slab_gap_eV": 3.906, "highest_filled_state_shares": {"O": 0.93, "Si": 0.0, "Hf": 0.04, "Sr": 0.02, "Ge": 0.0}, "lowest_empty_state_shares": {"O": 0.65, "Si": 0.25, "Hf": 0.02, "Sr": 0.05, "Ge": 0.03}, "threshold_shift_V": -1.962, "largest_force_left_eV_per_angstrom": 0.241, "dopants": {"Ge": {"effective_coordination_number": 3.97, "oxygen_bond_angstrom": 1.758, "share_of_its_oxygens_on_Si": 0.43, "share_of_its_oxygens_on_Hf": 0.43}, "Sr": {"effective_coordination_number": 4.97, "oxygen_bond_angstrom": 2.489, "share_of_its_oxygens_on_Si": 0.6, "share_of_its_oxygens_on_Hf": 0.52}}, "Si_O_Si_bridges": 41, "oxygens_on_one_Si": 15, "O_O_bonds": 0}, "structure_from_the_learned_potentials": {"cell_angstrom": [10.5, 10.5, 30.0], "elements": "O O Si O Si Si Si O O O O Si O O O O O O O Si O Si O Si O Si Si O O Si O Si O O O O O Si O O Si O Si Si O O Si O O O O Si Si O O O Si O Si O O O O O O O O Si O Si Si O Hf O O Hf O Hf O O Hf O Hf O O O O O Hf Hf O O Hf O O O O Hf O O Hf O O O O O O O Hf Hf O O O O Hf O Hf O Hf Hf O O Hf Hf Hf O O Hf O O Hf O Hf O O O O Hf O Hf O O O O Sr Ge O Ge O O Sr Sr Sr O Sr O Sr O O O O O", "tags": "011100011011011010010101011011011011110001000101111110110001100010011101221111111222212112211211212112111122122121222221122211212222211122112121111111111111111111", "positions_angstrom": [[1.367, 3.552, 9.309], [0.95, 4.19, 11.723], [6.732, 5.068, 9.83], [3.14, 5.395, 10.491], [2.68, 0.043, 7.514], [1.785, 3.06, 7.812], [7.221, 2.867, 6.198], [4.651, 9.449, 12.895], [8.461, 8.316, 11.236], [1.906, 1.447, 7.746], [6.847, 10.364, 11.702], [3.254, 8.807, 12.313], [5.672, 4.278, 8.901], [0.398, 8.829, 14.784], [4.318, 6.127, 12.884], [3.459, 10.0, 8.86], [1.354, 1.173, 10.74], [0.466, 3.497, 6.887], [2.461, 7.602, 8.839], [2.33, 1.682, 14.613], [6.526, 1.433, 5.796], [1.017, 7.613, 13.822], [8.234, 2.994, 7.55], [8.047, 9.805, 10.72], [9.153, 5.465, 6.82], [4.302, 6.134, 11.334], [10.405, 10.295, 14.208], [6.089, 9.77, 7.03], [8.926, 3.198, 12.645], [5.398, 0.308, 12.262], [8.081, 5.749, 9.138], [0.572, 10.203, 11.005], [8.839, 5.759, 11.834], [5.876, 3.805, 6.41], [5.843, 6.273, 15.622], [2.203, 9.587, 11.424], [5.79, 6.119, 10.653], [2.141, 4.108, 10.715], [10.291, 7.312, 8.133], [7.688, 7.738, 7.608], [4.943, 3.433, 7.721], [8.833, 0.059, 14.552], [8.811, 6.591, 7.941], [9.366, 3.856, 6.667], [3.839, 0.305, 6.366], [3.905, 7.881, 10.988], [5.399, 0.698, 6.762], [3.228, 2.94, 11.01], [1.04, 6.293, 14.684], [7.012, 4.911, 13.533], [2.572, 8.078, 13.544], [9.16, 7.273, 12.344], [7.989, 4.432, 12.353], [5.242, 8.067, 8.82], [7.284, 3.99, 10.9], [0.293, 7.494, 12.357], [3.756, 8.474, 9.392], [8.5, 3.417, 5.278], [6.584, 8.789, 8.198], [4.315, 0.73, 11.133], [8.605, 7.478, 13.801], [1.533, 9.385, 7.217], [3.312, 3.668, 7.511], [7.314, 9.8, 9.246], [2.677, 1.296, 13.058], [0.505, 9.265, 9.61], [5.182, 1.82, 7.953], [1.631, 0.267, 19.872], [0.119, 10.213, 12.614], [2.845, 1.441, 11.464], [1.046, 8.33, 8.396], [9.368, 0.256, 10.631], [8.392, 9.571, 23.188], [4.894, 0.507, 24.715], [2.654, 9.538, 19.171], [10.214, 2.48, 20.601], [1.271, 9.372, 21.059], [4.924, 5.308, 19.38], [8.352, 9.295, 21.028], [4.916, 9.289, 21.047], [8.368, 5.231, 19.41], [10.14, 5.439, 22.906], [1.388, 4.32, 23.192], [3.142, 0.183, 22.903], [3.14, 5.431, 22.897], [6.762, 9.085, 18.81], [10.142, 0.188, 22.895], [8.577, 0.324, 17.294], [1.256, 5.088, 19.119], [6.642, 6.907, 24.288], [1.39, 0.505, 24.716], [1.629, 6.803, 20.331], [7.124, 4.583, 15.546], [1.387, 2.948, 24.666], [1.557, 1.394, 21.164], [4.657, 6.827, 20.633], [4.887, 2.949, 24.67], [6.426, 7.243, 17.274], [3.14, 2.905, 22.71], [5.001, 1.656, 20.211], [6.616, 2.705, 20.625], [8.389, 5.759, 24.722], [9.872, 8.726, 18.843], [3.216, 4.217, 19.128], [8.421, 6.736, 20.869], [1.367, 3.926, 21.012], [10.14, 8.162, 22.709], [6.641, 8.16, 22.705], [6.61, 8.05, 20.6], [10.142, 6.909, 24.294], [4.891, 5.758, 24.711], [4.919, 4.058, 21.119], [10.142, 2.912, 22.708], [8.4, 3.993, 21.069], [3.142, 6.904, 24.285], [3.141, 8.157, 22.701], [10.143, 1.656, 24.29], [6.643, 0.188, 22.898], [6.642, 1.654, 24.293], [3.172, 2.696, 20.554], [6.21, 0.691, 16.079], [8.392, 0.506, 24.716], [1.391, 9.571, 23.187], [3.142, 1.654, 24.294], [10.176, 7.753, 20.525], [6.584, 3.981, 19.055], [8.391, 8.201, 24.661], [3.124, 8.187, 20.62], [4.89, 8.199, 24.659], [8.393, 2.947, 24.663], [4.891, 4.316, 23.191], [6.642, 5.435, 22.9], [8.392, 4.323, 23.193], [0.056, 0.682, 19.438], [5.626, 1.42, 13.404], [7.918, 5.868, 17.178], [1.393, 8.199, 24.66], [4.892, 9.57, 23.187], [8.248, 1.534, 20.231], [8.668, 10.266, 19.17], [1.393, 5.758, 24.717], [10.051, 6.255, 19.058], [6.636, 2.909, 22.712], [6.699, 6.502, 19.234], [6.275, 7.478, 13.694], [5.216, 1.724, 15.085], [4.579, 6.541, 17.811], [7.741, 10.295, 15.91], [2.272, 3.235, 14.872], [5.471, 3.341, 15.618], [0.153, 4.054, 14.104], [9.724, 2.74, 10.506], [4.6, 0.242, 18.328], [8.82, 3.838, 15.571], [10.198, 7.062, 16.708], [0.882, 0.935, 14.867], [3.336, 5.359, 15.657], [2.57, 1.451, 19.043], [1.571, 5.636, 17.326], [10.103, 3.75, 19.076], [7.095, 8.675, 15.935], [3.612, 1.06, 15.478]]}, "structure_after_r2SCAN": {"cell_angstrom": [10.5, 10.5, 30.0], "elements": "O O Si O Si Si Si O O O O Si O O O O O O O Si O Si O Si O Si Si O O Si O Si O O O O O Si O O Si O Si Si O O Si O O O O Si Si O O O Si O Si O O O O O O O O Si O Si Si O Hf O O Hf O Hf O O Hf O Hf O O O O O Hf Hf O O Hf O O O O Hf O O Hf O O O O O O O Hf Hf O O O O Hf O Hf O Hf Hf O O Hf Hf Hf O O Hf O O Hf O Hf O O O O Hf O Hf O O O O Sr Ge O Ge O O Sr Sr Sr O Sr O Sr O O O O O", "tags": "011100011011011010010101011011011011110001000101111110110001100010011101221111111222212112211211212112111122122121222221122211212222211122112121111111111111111111", "positions_angstrom": [[1.367, 3.552, 9.309], [1.008, 4.126, 11.74], [6.757, 5.036, 9.845], [3.178, 5.33, 10.459], [2.68, 0.043, 7.514], [1.785, 3.06, 7.812], [7.221, 2.867, 6.198], [4.601, 9.303, 12.909], [8.627, 8.204, 11.011], [1.906, 1.447, 7.746], [6.834, 10.125, 11.693], [3.21, 8.646, 12.337], [5.672, 4.278, 8.901], [0.383, 8.569, 14.901], [4.297, 6.126, 12.837], [3.459, 10.0, 8.86], [1.366, 1.087, 10.849], [0.466, 3.497, 6.887], [2.461, 7.602, 8.839], [2.443, 1.479, 14.702], [6.526, 1.433, 5.796], [1.021, 7.388, 13.953], [8.234, 2.994, 7.55], [8.078, 9.704, 10.702], [9.153, 5.465, 6.82], [4.329, 6.107, 11.292], [10.467, 10.056, 14.344], [6.089, 9.77, 7.03], [8.889, 3.159, 12.73], [5.403, 0.114, 12.25], [8.081, 5.749, 9.138], [0.562, 10.117, 11.087], [8.66, 5.747, 12.016], [5.876, 3.805, 6.41], [5.792, 5.884, 15.831], [2.141, 9.423, 11.469], [5.817, 6.1, 10.635], [2.182, 4.051, 10.707], [10.291, 7.312, 8.133], [7.688, 7.738, 7.608], [4.943, 3.433, 7.721], [8.993, -0.137, 14.966], [8.811, 6.591, 7.941], [9.366, 3.856, 6.667], [3.839, 0.305, 6.366], [3.9, 7.827, 10.956], [5.399, 0.698, 6.762], [3.252, 2.856, 10.973], [1.145, 6.084, 14.836], [6.815, 4.69, 13.596], [2.526, 7.932, 13.573], [9.028, 7.295, 12.356], [7.891, 4.361, 12.448], [5.242, 8.067, 8.82], [7.301, 3.946, 10.91], [0.165, 7.261, 12.571], [3.756, 8.474, 9.392], [8.5, 3.417, 5.278], [6.584, 8.789, 8.198], [4.303, 0.595, 11.15], [8.26, 7.866, 13.593], [1.533, 9.385, 7.217], [3.312, 3.668, 7.511], [7.314, 9.8, 9.246], [2.733, 1.278, 13.102], [0.505, 9.265, 9.61], [5.182, 1.82, 7.953], [1.286, -0.232, 20.166], [0.076, 10.059, 12.719], [2.88, 1.38, 11.508], [1.046, 8.33, 8.396], [9.37, 0.208, 10.717], [8.047, 9.038, 23.484], [4.549, -0.027, 25.011], [2.318, 9.036, 19.48], [9.868, 1.973, 20.901], [0.917, 8.871, 21.347], [4.625, 4.78, 19.652], [7.984, 8.792, 21.286], [4.583, 8.774, 21.326], [8.071, 4.709, 19.729], [9.794, 4.906, 23.202], [1.042, 3.787, 23.488], [2.797, -0.35, 23.199], [2.795, 4.897, 23.193], [6.393, 8.539, 19.044], [9.797, -0.345, 23.191], [8.045, 0.018, 17.601], [0.918, 4.598, 19.404], [6.296, 6.373, 24.584], [1.044, -0.028, 25.012], [1.289, 6.304, 20.613], [7.114, 4.348, 15.621], [1.042, 2.414, 24.962], [1.213, 0.892, 21.457], [4.283, 6.32, 20.854], [4.541, 2.415, 24.966], [6.302, 6.728, 17.637], [2.794, 2.371, 23.006], [4.667, 1.148, 20.507], [6.285, 2.19, 20.938], [8.043, 5.226, 25.018], [9.504, 8.255, 19.12], [2.894, 3.732, 19.415], [8.126, 6.214, 21.182], [1.026, 3.423, 21.286], [9.795, 7.628, 23.005], [6.295, 7.627, 23.001], [6.279, 7.557, 20.901], [9.796, 6.376, 24.59], [4.546, 5.224, 25.007], [4.578, 3.551, 21.407], [9.797, 2.379, 23.004], [8.084, 3.452, 21.376], [2.796, 6.37, 24.581], [2.796, 7.623, 22.997], [9.797, 1.122, 24.586], [6.297, -0.346, 23.194], [6.296, 1.12, 24.589], [2.83, 2.201, 20.849], [6.143, -0.392, 15.598], [8.047, -0.028, 25.012], [1.046, 9.037, 23.483], [2.796, 1.12, 24.59], [9.833, 7.261, 20.79], [6.269, 3.468, 19.388], [8.045, 7.667, 24.958], [2.78, 7.672, 20.932], [4.545, 7.665, 24.955], [8.048, 2.414, 24.96], [4.545, 3.782, 23.487], [6.296, 4.902, 23.196], [8.046, 3.789, 23.49], [-0.284, 0.189, 19.708], [5.654, 1.243, 13.361], [7.598, 5.208, 17.574], [1.048, 7.666, 24.956], [4.547, 9.036, 23.483], [7.912, 1.017, 20.532], [8.324, 9.794, 19.422], [1.048, 5.225, 25.013], [9.727, 5.769, 19.312], [6.291, 2.375, 23.009], [6.398, 5.994, 19.58], [6.078, 7.318, 13.992], [5.444, 1.156, 15.098], [4.413, 5.987, 18.009], [7.817, 9.686, 16.105], [2.3, 3.006, 15.076], [6.076, 2.584, 15.817], [0.269, 3.9, 14.068], [9.734, 2.688, 10.603], [4.274, -0.303, 18.705], [8.985, 4.581, 15.443], [9.893, 6.442, 16.813], [1.048, 0.64, 14.939], [3.101, 5.083, 16.076], [2.245, 0.948, 19.339], [1.278, 5.137, 17.604], [9.77, 3.247, 19.364], [7.587, 7.964, 16.399], [3.743, 0.817, 15.496]]}, "run_times": ["melt and quench of 2 cells with the learned potential PET-MAD, 64 runs (162 atoms): 2,434 to 6,188 s each on 4 vCPUs (AMD EPYC, Intel Xeon).", "r²SCAN relaxation, 128 runs (162 atoms): 106 to 1,242 s each on 16 vCPUs (AMD EPYC, Intel Xeon).", "HSE06 single point, 4 runs (162 atoms): 413 to 866 s each on 16 vCPUs (AMD EPYC, Intel Xeon)."]}